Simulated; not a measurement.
{"material": "amorphous Si₈₁Sr₁₉ oxynitride with 38% N", "family": "silicate glasses and oxynitrides", "design": {"base": "Si", "second": "Sr", "second_percent": 19, "third": null, "third_percent": 0, "fourth": null, "fourth_percent": 0, "nitrogen": 38}, "nominal_atomic_percent": {"N": 22.93, "O": 37.41, "Si": 32.13, "Sr": 7.54}, "method": "One cell of this glass, which learned potentials quenched from the melt and DFT then relaxed. One cell's values scatter about the glass's. Springs kept the hot anions from pairing. So fast a quench leaves more disorder than a real glass has, and the composition may really crystallise or unmix. VASP then calculated the cells in r²SCAN+rVV10 at one k-point, without spin. A cell counts as relaxed if no force is over 0.15 eV/Å. A learned potential proposes how the ions follow a strain or a field, and directions in which it slides are pinned. That can leave one cell's modulus a fifth too high. The moduli are Voigt's averages, an upper bound. Neighbours are counted within 1.32 times the cation's usual distance to its three nearest anions, and their means are over the cations. The mean bond length averages each kind of bond's median. The formation energy is from the elements' crystals and molecules, whose runs had their own cutoff and k-meshes, with no correction. The electrons' responses are plain r²SCAN's. The spectrum is of independent electrons on a finer mesh, with the empty bands raised by HSE06's shift. Tauc's line is fitted where α is 30,000 to 200,000 per cm, and no gap is given where it ends well below the cells' lowest transitions. The index is at 633 nm, from ε∞ in a finite field, with that spectrum's dispersion.", "check_against_measurements": {"summary": "Against measurements on dense films and bulk glasses of oxides and oxynitrides, this method's mean error, and its root-mean-square error in a change, were: density 1% low and 5% (45 cases); Young's modulus 18% low and 21% (29 cases); index 1% high and 3% (34 cases); dielectric constant κ 3% low and 37% (76 cases); Tauc gap 13% low and 23% (31 cases, and 1 with no value). Over amorphous materials of all sorts, they were 1% high and 2% for 50 bond lengths, and 1% high and 13% for 53 coordination numbers. No formation energy or thermal conductivity was compared.", "properties": {"density": {"bar": "met", "least_change_taken_as_resolved": "12%"}, "Young's modulus": {"bar": "missed, with an error in a change of 21% (23% among films), against a bar of 11% and 64% for predicting no change", "least_change_taken_as_resolved": "26%"}, "refractive index": {"bar": "missed, with an error in a change of 4.1% among films, against a bar of 3.5% and 19% for predicting no change", "least_change_taken_as_resolved": "7%"}, "dielectric constant κ": {"bar": "missed, with an error in a change of 37% (45% among films), against a bar of 15% and 90% for predicting no change", "least_change_taken_as_resolved": "45%"}, "Tauc gap": {"bar": "missed, with an error in a change of 23%, against a bar of 9% and 39% for predicting no change", "least_change_taken_as_resolved": "26%"}, "mean bond length": {"bar": "missed, with an error in a change of 2.7% among films, against a bar of 2% and 22% for predicting no change", "least_change_taken_as_resolved": "4%"}, "mean coordination number": {"bar": "missed, with an error in a change of 13% (15% among films), against a bar of 10% and 69% for predicting no change", "least_change_taken_as_resolved": "17%"}}}, "atoms_in_the_cell": {"N": 22, "O": 37, "Si": 31, "Sr": 8}, "density_g_per_cm3": 3.068, "youngs_modulus_gpa": 93.063, "mean_coordination": 4.513, "mean_bond_length_angstrom": 1.975, "formation_energy_ev_per_atom": -2.297, "static_dielectric_constant": 7.407, "refractive_index": 1.716, "tauc_gap_ev": 5.475, "bulk_modulus_gpa": 58.509, "shear_modulus_gpa": 37.68, "electronic_dielectric_constant": 2.884, "hse06_gap_between_levels_at_gamma_ev": 4.503, "failures": [], "structure_from_the_learned_potential": {"cubic_cell_side_angstrom": 11.032, "positions_angstrom": {"N": [[4.958, 0.289, 0.995], [6.552, 1.628, 10.41], [5.466, 5.733, 1.937], [5.698, 4.546, 9.069], [10.553, 7.779, 2.44], [10.202, 1.73, 8.045], [0.404, 9.196, 8.583], [9.422, 2.361, 10.532], [7.691, 4.154, 10.886], [6.015, 2.745, 2.034], [8.225, 0.614, 6.225], [7.835, 0.01, 8.581], [0.925, 5.337, 3.056], [2.844, 4.417, 8.841], [1.009, 8.842, 0.326], [1.289, 3.176, 6.857], [2.772, 10.008, 10.23], [3.789, 9.066, 5.444], [7.634, 2.743, 8.212], [7.431, 0.299, 2.323], [4.231, 3.215, 0.298], [9.993, 2.663, 5.476]], "O": [[10.146, 8.923, 6.231], [2.79, 9.975, 2.031], [10.465, 6.689, 4.876], [5.613, 0.527, 6.965], [1.789, 7.613, 4.103], [6.242, 8.907, 2.056], [8.033, 5.986, 8.917], [1.176, 2.412, 9.551], [8.671, 2.759, 2.074], [0.073, 0.2, 10.356], [7.281, 10.082, 11.011], [7.576, 2.143, 4.269], [8.747, 6.892, 6.767], [1.508, 3.734, 0.952], [2.649, 1.503, 1.93], [7.122, 4.875, 6.777], [9.86, 4.517, 7.497], [8.17, 8.073, 4.425], [5.361, 10.311, 9.326], [1.369, 10.32, 6.071], [3.586, 3.825, 2.69], [9.511, 7.854, 0.038], [0.78, 6.273, 0.393], [3.585, 6.403, 5.708], [6.815, 9.193, 6.773], [1.598, 7.813, 6.671], [3.349, 0.969, 5.854], [9.859, 0.552, 3.925], [10.083, 4.681, 1.124], [4.084, 8.053, 8.747], [3.454, 1.934, 8.251], [3.9, 5.755, 10.725], [4.433, 0.305, 3.638], [3.29, 10.379, 7.761], [5.176, 3.029, 6.705], [3.883, 7.959, 0.77], [6.308, 6.731, 10.729]], "Si": [[5.062, 4.146, 1.955], [8.956, 1.493, 4.909], [2.743, 7.748, 5.411], [3.055, 10.364, 6.173], [7.386, 1.925, 2.691], [3.917, 9.623, 9.032], [0.409, 6.875, 3.553], [9.336, 7.709, 5.436], [2.701, 9.107, 0.672], [10.772, 1.674, 9.652], [4.879, 6.659, 0.645], [2.849, 3.025, 1.429], [1.03, 9.895, 9.96], [6.327, 3.708, 7.641], [4.388, 1.584, 6.981], [6.693, 0.006, 9.836], [6.434, 10.36, 1.409], [6.939, 5.397, 9.993], [4.12, 4.381, 9.862], [5.435, 1.894, 0.625], [0.59, 9.102, 6.93], [10.631, 3.086, 6.928], [8.6, 1.349, 7.712], [9.073, 3.53, 0.737], [10.914, 7.649, 0.811], [7.792, 2.703, 9.919], [7.027, 10.727, 7.051], [2.144, 3.001, 8.319], [3.753, 0.242, 2.248], [8.548, 5.434, 7.427], [0.621, 5.022, 1.479]], "Sr": [[7.954, 7.095, 2.146], [5.463, 7.215, 6.979], [0.962, 1.339, 4.759], [9.786, 10.446, 1.867], [6.097, 9.763, 4.33], [2.006, 6.76, 9.098], [2.417, 4.591, 4.905], [8.9, 8.574, 8.882]]}}, "structure_relaxed_by_dft": {"cubic_cell_side_angstrom": 11.019, "positions_angstrom": {"N": [[4.951, 0.273, 0.982], [6.551, 1.634, 10.389], [5.454, 5.722, 1.958], [5.7, 4.536, 9.053], [10.536, 7.742, 2.445], [10.205, 1.725, 8.02], [0.36, 9.192, 8.578], [9.438, 2.401, 10.485], [7.689, 4.156, 10.879], [6.012, 2.725, 2.014], [8.22, 0.605, 6.198], [7.824, 0.025, 8.557], [0.951, 5.323, 3.08], [2.836, 4.429, 8.827], [0.995, 8.822, 0.324], [1.302, 3.167, 6.84], [2.761, 9.999, 10.223], [3.776, 9.077, 5.445], [7.634, 2.742, 8.188], [7.394, 0.251, 2.364], [4.218, 3.2, 0.279], [9.957, 2.682, 5.487]], "O": [[10.133, 8.93, 6.198], [2.773, 9.953, 2.045], [10.454, 6.672, 4.888], [5.601, 0.516, 6.92], [1.783, 7.621, 4.11], [6.213, 8.856, 2.025], [8.022, 5.988, 8.911], [1.202, 2.394, 9.528], [8.673, 2.662, 2.025], [0.067, 0.207, 10.35], [7.279, 10.076, 10.99], [7.566, 2.18, 4.252], [8.747, 6.904, 6.773], [1.476, 3.702, 0.963], [2.644, 1.484, 1.899], [7.128, 4.881, 6.757], [9.87, 4.533, 7.513], [8.154, 8.054, 4.411], [5.356, 10.313, 9.299], [1.349, 10.328, 6.074], [3.575, 3.803, 2.673], [9.493, 7.826, 0.026], [0.77, 6.244, 0.407], [3.594, 6.41, 5.724], [6.819, 9.17, 6.776], [1.593, 7.82, 6.677], [3.334, 0.989, 5.84], [9.852, 0.585, 3.911], [10.053, 4.668, 1.201], [4.082, 8.056, 8.739], [3.489, 1.952, 8.238], [3.914, 5.747, 10.718], [4.43, 0.315, 3.631], [3.264, 10.389, 7.758], [5.19, 3.042, 6.666], [3.86, 7.946, 0.78], [6.305, 6.726, 10.733]], "Si": [[5.061, 4.13, 1.955], [8.935, 1.516, 4.899], [2.74, 7.755, 5.418], [3.04, 10.373, 6.167], [7.368, 1.889, 2.684], [3.907, 9.629, 9.022], [0.415, 6.855, 3.566], [9.327, 7.703, 5.429], [2.682, 9.094, 0.678], [10.772, 1.678, 9.628], [4.875, 6.658, 0.67], [2.84, 3.006, 1.4], [1.015, 9.883, 9.952], [6.334, 3.71, 7.624], [4.396, 1.597, 6.946], [6.686, 0.018, 9.815], [6.419, 10.323, 1.402], [6.927, 5.392, 9.99], [4.117, 4.376, 9.843], [5.424, 1.881, 0.612], [0.578, 9.105, 6.928], [10.629, 3.1, 6.924], [8.604, 1.354, 7.675], [9.07, 3.52, 0.737], [10.892, 7.63, 0.815], [7.793, 2.71, 9.896], [7.024, 10.716, 7.033], [2.161, 3.004, 8.3], [3.746, 0.232, 2.237], [8.548, 5.441, 7.423], [0.619, 5.005, 1.507]], "Sr": [[7.95, 7.073, 2.134], [5.46, 7.193, 7.003], [0.949, 1.355, 4.756], [9.77, 10.408, 1.911], [6.067, 9.711, 4.321], [2.015, 6.765, 9.118], [2.482, 4.572, 4.904], [8.853, 8.578, 8.881]]}}, "run_times": ["melt and quench on the learned potential PET-MAD-S 1.6 (with VASP's single points, to correct its pressure), 6 runs (96 to 103 atoms): 5,232 to 6,734 s each on 4 vCPUs (AMD EPYC).", "r²SCAN+rVV10 relaxation in VASP, 6 runs (96 to 103 atoms): 212 to 810 s each on 16 vCPUs (AMD EPYC, Intel Xeon).", "r²SCAN response to a field in VASP, 4 runs (96 to 103 atoms): 623 to 1,407 s each on 16 vCPUs (AMD EPYC, Intel Xeon).", "r²SCAN+rVV10 force constants in VASP, 4 runs (96 to 103 atoms): 411 to 748 s each on 16 vCPUs (AMD EPYC, Intel Xeon).", "r²SCAN+rVV10 elastic constants in VASP, 6 runs (96 to 103 atoms): 623 to 854 s each on 16 vCPUs (AMD EPYC, Intel Xeon).", "HSE06 levels in VASP, 4 runs (96 to 103 atoms): 90 to 281 s each on 16 vCPUs (AMD EPYC, Intel Xeon).", "r²SCAN optical spectrum in VASP, 4 runs (96 to 103 atoms): 394 to 652 s each on 16 vCPUs (AMD EPYC, Intel Xeon)."]}